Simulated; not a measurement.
{"formula": "K3TaS4", "space_group": "Pnma", "property": "infrared spectrum", "method": {"name": "r²SCAN+rVV10, from the harmonic vibrations at Γ and the Born charges, with the response to a field in r²SCAN", "program": "dft", "known_error": "In our tests of r²SCAN on 200 measured infrared and Raman lines of 41 crystals, half of the frequencies were within 1.6% and nine in ten within 7%, soft ones worst, but no intensity was compared with a measurement."}, "notes": ["By symmetry, the optical modes are 14Ag + 10B1g + 14B2g + 10B3g, seen in Raman spectra alone; 13B1u + 9B2u + 13B3u, seen in infrared spectra alone; and 10Au, seen in neither.", "Only a few kinds of bond are examined in naming a mode's motion, so it may also stretch others.", "The lines are at their harmonic, transverse frequencies. Stability away from Γ wasn't calculated. Intensities are areas, averaged over directions and for a mole of the formula as it's written. A relative one has the largest as 100, and is null where symmetry forbids the line. Brackets give the direction of the field that is absorbed. Only the main shares of the kinetic energy are given.", "The values leave out spin–orbit coupling.", "The remaining notes are on the crystal's structure and ground state.", "The gap in r²SCAN+rVV10 is typically 20 to 30% too narrow, by our tests."], "values": {"infrared_active_lines": 35, "strongest_line_cm-1": 418, "its_intensity_km_per_mol": 404, "total_intensity_km_per_mol": 1597, "highest_polar_longitudinal_frequency_cm-1": 455, "lines": [{"frequency_cm-1": 33, "symmetry": "B3g", "relative_intensity": null, "raman_active": true, "kinetic_energy": "K 53%, S 24%, Ta 22%"}, {"frequency_cm-1": 36, "symmetry": "B1g", "relative_intensity": null, "raman_active": true, "kinetic_energy": "S 44%, K 43%"}, {"frequency_cm-1": 41, "symmetry": "B1u (∥ c)", "relative_intensity": 0, "raman_active": false, "kinetic_energy": "Ta 52%, S 29%, K 19%", "motion": "shifts TaS₄ groups"}, {"frequency_cm-1": 46, "symmetry": "B2g", "relative_intensity": null, "raman_active": true, "kinetic_energy": "Ta 54%, S 33%", "motion": "shifts TaS₄ groups"}, {"frequency_cm-1": 47, "symmetry": "Au", "relative_intensity": null, "raman_active": false, "kinetic_energy": "Ta 46%, S 40%", "motion": "shifts TaS₄ groups"}, {"frequency_cm-1": 48, "symmetry": "B2u (∥ b)", "relative_intensity": 13, "raman_active": false, "kinetic_energy": "K 61%, S 33%"}, {"frequency_cm-1": 55, "symmetry": "Ag", "relative_intensity": null, "raman_active": true, "kinetic_energy": "Ta 56%, S 32%", "motion": "shifts TaS₄ groups"}, {"frequency_cm-1": 56, "symmetry": "Ag", "relative_intensity": null, "raman_active": true, "kinetic_energy": "Ta 52%, K 24%, S 24%", "motion": "shifts TaS₄ groups"}, {"frequency_cm-1": 57, "symmetry": "Au", "relative_intensity": null, "raman_active": false, "kinetic_energy": "K 70%, S 30%"}, {"frequency_cm-1": 59, "symmetry": "B3g", "relative_intensity": null, "raman_active": true, "kinetic_energy": "S 40%, Ta 31%, K 30%"}, {"frequency_cm-1": 66, "symmetry": "B3u (∥ a)", "relative_intensity": 0, "raman_active": false, "kinetic_energy": "Ta 61%, S 28%", "motion": "shifts TaS₄ groups"}, {"frequency_cm-1": 67, "symmetry": "B2g", "relative_intensity": null, "raman_active": true, "kinetic_energy": "Ta 53%, K 24%, S 23%", "motion": "shifts TaS₄ groups"}, {"frequency_cm-1": 68, "symmetry": "Au", "relative_intensity": null, "raman_active": false, "kinetic_energy": "K 55%, S 34%"}, {"frequency_cm-1": 70, "symmetry": "B1g", "relative_intensity": null, "raman_active": true, "kinetic_energy": "K 50%, Ta 31%, S 19%"}, {"frequency_cm-1": 76, "symmetry": "B1u (∥ c)", "relative_intensity": 0, "raman_active": false, "kinetic_energy": "S 50%, K 46%"}, {"frequency_cm-1": 76, "symmetry": "Ag", "relative_intensity": null, "raman_active": true, "kinetic_energy": "S 50%, K 46%"}, {"frequency_cm-1": 76, "symmetry": "B2u (∥ b)", "relative_intensity": 0, "raman_active": false, "kinetic_energy": "S 52%, K 48%"}, {"frequency_cm-1": 77, "symmetry": "B3g", "relative_intensity": null, "raman_active": true, "kinetic_energy": "S 52%, K 42%"}, {"frequency_cm-1": 77, "symmetry": "B1g", "relative_intensity": null, "raman_active": true, "kinetic_energy": "S 57%, K 33%"}, {"frequency_cm-1": 81, "symmetry": "B3u (∥ a)", "relative_intensity": 0, "raman_active": false, "kinetic_energy": "K 77%, S 22%"}, {"frequency_cm-1": 81, "symmetry": "B2g", "relative_intensity": null, "raman_active": true, "kinetic_energy": "S 57%, K 37%"}, {"frequency_cm-1": 83, "symmetry": "B2u (∥ b)", "relative_intensity": 0, "raman_active": false, "kinetic_energy": "S 61%, K 38%", "motion": "turns TaS₄ groups"}, {"frequency_cm-1": 90, "symmetry": "B1g", "relative_intensity": null, "raman_active": true, "kinetic_energy": "K 49%, S 45%"}, {"frequency_cm-1": 91, "symmetry": "Au", "relative_intensity": null, "raman_active": false, "kinetic_energy": "S 76%, K 23%", "motion": "turns TaS₄ groups"}, {"frequency_cm-1": 91, "symmetry": "B3u (∥ a)", "relative_intensity": 0, "raman_active": false, "kinetic_energy": "K 54%, S 44%"}, {"frequency_cm-1": 93, "symmetry": "Ag", "relative_intensity": null, "raman_active": true, "kinetic_energy": "K 95%"}, {"frequency_cm-1": 96, "symmetry": "Au", "relative_intensity": null, "raman_active": false, "kinetic_energy": "K 78%, S 22%"}, {"frequency_cm-1": 96, "symmetry": "B2u (∥ b)", "relative_intensity": 4, "raman_active": false, "kinetic_energy": "K 87%"}, {"frequency_cm-1": 100, "symmetry": "Ag", "relative_intensity": null, "raman_active": true, "kinetic_energy": "K 82%, S 17%"}, {"frequency_cm-1": 101, "symmetry": "B3g", "relative_intensity": null, "raman_active": true, "kinetic_energy": "S 67%, K 32%", "motion": "turns TaS₄ groups"}, {"frequency_cm-1": 102, "symmetry": "B1u (∥ c)", "relative_intensity": 14, "raman_active": false, "kinetic_energy": "K 84%"}, {"frequency_cm-1": 104, "symmetry": "B1g", "relative_intensity": null, "raman_active": true, "kinetic_energy": "K 95%"}, {"frequency_cm-1": 105, "symmetry": "B3u (∥ a)", "relative_intensity": 9, "raman_active": false, "kinetic_energy": "K 76%, S 21%"}, {"frequency_cm-1": 107, "symmetry": "B2g", "relative_intensity": null, "raman_active": true, "kinetic_energy": "K 78%"}, {"frequency_cm-1": 109, "symmetry": "B3g", "relative_intensity": null, "raman_active": true, "kinetic_energy": "K 67%, S 32%"}, {"frequency_cm-1": 110, "symmetry": "B1u (∥ c)", "relative_intensity": 0, "raman_active": false, "kinetic_energy": "K 66%, S 29%"}, {"frequency_cm-1": 112, "symmetry": "B2g", "relative_intensity": null, "raman_active": true, "kinetic_energy": "K 90%"}, {"frequency_cm-1": 117, "symmetry": "Ag", "relative_intensity": null, "raman_active": true, "kinetic_energy": "K 70%, S 18%"}, {"frequency_cm-1": 118, "symmetry": "Au", "relative_intensity": null, "raman_active": false, "kinetic_energy": "K 89%"}, {"frequency_cm-1": 118, "symmetry": "B1u (∥ c)", "relative_intensity": 15, "raman_active": false, "kinetic_energy": "K 78%"}, {"frequency_cm-1": 118, "symmetry": "B2g", "relative_intensity": null, "raman_active": true, "kinetic_energy": "K 91%"}, {"frequency_cm-1": 120, "symmetry": "B3g", "relative_intensity": null, "raman_active": true, "kinetic_energy": "K 77%, S 18%"}, {"frequency_cm-1": 120, "symmetry": "B3u (∥ a)", "relative_intensity": 15, "raman_active": false, "kinetic_energy": "K 65%, Ta 24%"}, {"frequency_cm-1": 123, "symmetry": "B1g", "relative_intensity": null, "raman_active": true, "kinetic_energy": "S 48%, K 42%"}, {"frequency_cm-1": 124, "symmetry": "B2g", "relative_intensity": null, "raman_active": true, "kinetic_energy": "K 72%, S 25%"}, {"frequency_cm-1": 124, "symmetry": "B2u (∥ b)", "relative_intensity": 2, "raman_active": false, "kinetic_energy": "K 60%, S 38%"}, {"frequency_cm-1": 126, "symmetry": "B3u (∥ a)", "relative_intensity": 1, "raman_active": false, "kinetic_energy": "K 77%, S 20%"}, {"frequency_cm-1": 128, "symmetry": "B3g", "relative_intensity": null, "raman_active": true, "kinetic_energy": "K 83%, S 17%"}, {"frequency_cm-1": 129, "symmetry": "B1g", "relative_intensity": null, "raman_active": true, "kinetic_energy": "K 71%, S 29%"}, {"frequency_cm-1": 131, "symmetry": "Ag", "relative_intensity": null, "raman_active": true, "kinetic_energy": "K 58%, S 38%"}, {"frequency_cm-1": 136, "symmetry": "B1u (∥ c)", "relative_intensity": 4, "raman_active": false, "kinetic_energy": "K 75%, S 22%"}, {"frequency_cm-1": 139, "symmetry": "B2u (∥ b)", "relative_intensity": 8, "raman_active": false, "kinetic_energy": "K 67%, S 19%"}, {"frequency_cm-1": 139, "symmetry": "Ag", "relative_intensity": null, "raman_active": true, "kinetic_energy": "K 86%"}, {"frequency_cm-1": 141, "symmetry": "B2g", "relative_intensity": null, "raman_active": true, "kinetic_energy": "K 66%, S 34%"}, {"frequency_cm-1": 142, "symmetry": "B3u (∥ a)", "relative_intensity": 0, "raman_active": false, "kinetic_energy": "K 82%"}, {"frequency_cm-1": 144, "symmetry": "B1u (∥ c)", "relative_intensity": 2, "raman_active": false, "kinetic_energy": "K 82%"}, {"frequency_cm-1": 151, "symmetry": "Au", "relative_intensity": null, "raman_active": false, "kinetic_energy": "K 60%, S 27%"}, {"frequency_cm-1": 161, "symmetry": "B1u (∥ c)", "relative_intensity": 0, "raman_active": false, "kinetic_energy": "S 76%", "motion": "bends TaS₄ groups"}, {"frequency_cm-1": 166, "symmetry": "B2g", "relative_intensity": null, "raman_active": true, "kinetic_energy": "S 68%, Ta 17%", "motion": "bends TaS₄ groups"}, {"frequency_cm-1": 167, "symmetry": "Ag", "relative_intensity": null, "raman_active": true, "kinetic_energy": "S 76%", "motion": "bends TaS₄ groups"}, {"frequency_cm-1": 171, "symmetry": "Au", "relative_intensity": null, "raman_active": false, "kinetic_energy": "S 93%", "motion": "bends TaS₄ groups"}, {"frequency_cm-1": 172, "symmetry": "B3u (∥ a)", "relative_intensity": 1, "raman_active": false, "kinetic_energy": "S 79%", "motion": "bends TaS₄ groups"}, {"frequency_cm-1": 172, "symmetry": "B2u (∥ b)", "relative_intensity": 4, "raman_active": false, "kinetic_energy": "S 89%", "motion": "bends TaS₄ groups"}, {"frequency_cm-1": 178, "symmetry": "B3u (∥ a)", "relative_intensity": 0, "raman_active": false, "kinetic_energy": "S 93%", "motion": "bends TaS₄ groups"}, {"frequency_cm-1": 181, "symmetry": "B1u (∥ c)", "relative_intensity": 4, "raman_active": false, "kinetic_energy": "S 87%", "motion": "bends TaS₄ groups"}, {"frequency_cm-1": 181, "symmetry": "Ag", "relative_intensity": null, "raman_active": true, "kinetic_energy": "S 87%", "motion": "bends TaS₄ groups"}, {"frequency_cm-1": 183, "symmetry": "B1g", "relative_intensity": null, "raman_active": true, "kinetic_energy": "S 89%", "motion": "bends TaS₄ groups"}, {"frequency_cm-1": 184, "symmetry": "Au", "relative_intensity": null, "raman_active": false, "kinetic_energy": "S 89%", "motion": "bends TaS₄ groups"}, {"frequency_cm-1": 184, "symmetry": "B2g", "relative_intensity": null, "raman_active": true, "kinetic_energy": "S 86%", "motion": "bends TaS₄ groups"}, {"frequency_cm-1": 185, "symmetry": "B3g", "relative_intensity": null, "raman_active": true, "kinetic_energy": "S 86%", "motion": "bends TaS₄ groups"}, {"frequency_cm-1": 186, "symmetry": "Ag", "relative_intensity": null, "raman_active": true, "kinetic_energy": "S 83%, K 15%", "motion": "bends TaS₄ groups"}, {"frequency_cm-1": 189, "symmetry": "B3u (∥ a)", "relative_intensity": 17, "raman_active": false, "kinetic_energy": "S 76%, K 17%", "motion": "bends TaS₄ groups"}, {"frequency_cm-1": 190, "symmetry": "B1g", "relative_intensity": null, "raman_active": true, "kinetic_energy": "S 84%", "motion": "bends TaS₄ groups"}, {"frequency_cm-1": 193, "symmetry": "B1u (∥ c)", "relative_intensity": 0, "raman_active": false, "kinetic_energy": "S 88%", "motion": "bends TaS₄ groups"}, {"frequency_cm-1": 193, "symmetry": "B2u (∥ b)", "relative_intensity": 7, "raman_active": false, "kinetic_energy": "S 89%", "motion": "bends TaS₄ groups"}, {"frequency_cm-1": 193, "symmetry": "B2g", "relative_intensity": null, "raman_active": true, "kinetic_energy": "S 88%", "motion": "bends TaS₄ groups"}, {"frequency_cm-1": 194, "symmetry": "B3g", "relative_intensity": null, "raman_active": true, "kinetic_energy": "S 84%", "motion": "bends TaS₄ groups"}, {"frequency_cm-1": 418, "symmetry": "B2u (∥ b)", "relative_intensity": 100, "raman_active": false, "kinetic_energy": "S 79%, Ta 21%", "motion": "stretches Ta–S antisymmetrically"}, {"frequency_cm-1": 419, "symmetry": "B1u (∥ c)", "relative_intensity": 65, "raman_active": false, "kinetic_energy": "S 80%, Ta 20%", "motion": "stretches Ta–S antisymmetrically"}, {"frequency_cm-1": 419, "symmetry": "B3u (∥ a)", "relative_intensity": 61, "raman_active": false, "kinetic_energy": "S 80%, Ta 20%", "motion": "stretches Ta–S antisymmetrically"}, {"frequency_cm-1": 420, "symmetry": "Au", "relative_intensity": null, "raman_active": false, "kinetic_energy": "S 79%, Ta 21%", "motion": "stretches Ta–S antisymmetrically"}, {"frequency_cm-1": 420, "symmetry": "Ag", "relative_intensity": null, "raman_active": true, "kinetic_energy": "S 80%, Ta 20%", "motion": "stretches Ta–S antisymmetrically"}, {"frequency_cm-1": 424, "symmetry": "Ag", "relative_intensity": null, "raman_active": true, "kinetic_energy": "S 80%, Ta 19%", "motion": "stretches Ta–S antisymmetrically"}, {"frequency_cm-1": 425, "symmetry": "B2g", "relative_intensity": null, "raman_active": true, "kinetic_energy": "S 81%, Ta 19%", "motion": "stretches Ta–S antisymmetrically"}, {"frequency_cm-1": 431, "symmetry": "B1u (∥ c)", "relative_intensity": 21, "raman_active": false, "kinetic_energy": "S 81%, Ta 18%", "motion": "stretches Ta–S antisymmetrically"}, {"frequency_cm-1": 436, "symmetry": "B3g", "relative_intensity": null, "raman_active": true, "kinetic_energy": "S 80%, Ta 20%", "motion": "stretches Ta–S antisymmetrically"}, {"frequency_cm-1": 436, "symmetry": "B3u (∥ a)", "relative_intensity": 20, "raman_active": false, "kinetic_energy": "S 81%, Ta 19%", "motion": "stretches Ta–S antisymmetrically"}, {"frequency_cm-1": 442, "symmetry": "B1g", "relative_intensity": null, "raman_active": true, "kinetic_energy": "S 81%, Ta 19%", "motion": "stretches Ta–S antisymmetrically"}, {"frequency_cm-1": 443, "symmetry": "B2g", "relative_intensity": null, "raman_active": true, "kinetic_energy": "S 81%, Ta 18%", "motion": "stretches Ta–S antisymmetrically"}, {"frequency_cm-1": 447, "symmetry": "B3u (∥ a)", "relative_intensity": 0, "raman_active": false, "kinetic_energy": "S 100%", "motion": "stretches Ta–S symmetrically"}, {"frequency_cm-1": 449, "symmetry": "B1u (∥ c)", "relative_intensity": 4, "raman_active": false, "kinetic_energy": "S 99%", "motion": "stretches Ta–S symmetrically"}, {"frequency_cm-1": 450, "symmetry": "B2g", "relative_intensity": null, "raman_active": true, "kinetic_energy": "S 99%", "motion": "stretches Ta–S symmetrically"}, {"frequency_cm-1": 450, "symmetry": "Ag", "relative_intensity": null, "raman_active": true, "kinetic_energy": "S 99%", "motion": "stretches Ta–S symmetrically"}]}, "structure": {"cell": {"a": 9.238, "b": 10.625, "c": 9.344}, "sites": [["K", "4c", 0.1347, 0.25, 0.0825], ["K", "8d", 0.0563, 0.5441, 0.2885], ["Ta", "4c", 0.2135, 0.25, 0.5139], ["S", "4c", 0.1917, 0.25, 0.7557], ["S", "4c", 0.4882, 0.25, 0.085], ["S", "8d", 0.1665, 0.5732, 0.9475]], "relaxed_in": "r²SCAN+rVV10", "starting_structure": "a measured one from the Crystallography Open Database"}, "ground_state": {"method": "r²SCAN+rVV10", "program": "dft", "energy_above_hull_meV_per_atom": 0, "magnetic_order": "none"}, "notes_on_the_results": {"notes": ["The Born charges, as means over directions and each element's atoms, are 1.20 for K, 2.47 for Ta and −1.52 for S. A line's dipole needn't follow from the mean Born charges, since their principal values run from 0.93 to 1.48 for K and from −2.93 to −0.78 for S."]}, "run_times": {"this_property": ["r²SCAN+rVV10 finite-difference Γ-point phonons with their ground state (32 atoms, 3×3×3 k-mesh): 9.1 min on 16 vCPUs (Intel Xeon).", "r²SCAN DFPT permittivity and Born charges with their ground state (32 atoms, 3×3×3 k-mesh, further k-points of its own for the field's response): 41 s on 16 vCPUs (Intel Xeon).", "Together these used 2.6 vCPU-hours."]}}